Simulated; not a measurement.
{"formula": "Sr2HfSnO6", "space_group": "Fm-3m", "property": "refractive index and optical absorption", "method": {"name": "r²SCAN by independent particles, moved to HSE06's gap, without excitons, local fields, phonons or spin–orbit coupling", "program": "dft", "known_error": "In our tests on 54 crystals with direct gaps over 1.2 eV, it missed the refractive index measured below the gap by 3% on average, while Abbe numbers were about a quarter too high, and absorption near the edge was often only half the measured."}, "notes": ["The remaining notes are on the crystal's structure and ground state.", "The gap in r²SCAN is typically 20 to 30% too narrow, by our tests."], "values": {"refractive_index_at_long_wavelengths": 1.92, "electronic_permittivity": 3.67, "refractive_index_at_589_nm": 1.94, "abbe_number": 46, "onset_of_direct_absorption_at_1_per_μm_eV": 6.42, "onset_above_band_gap_eV": 0.65, "onset_of_direct_absorption_at_10_per_μm_eV": 6.86, "direct_absorption_at_589_nm_per_μm": 0, "efficiency_of_an_ideal_solar_cell_0.5_μm_thick_by_direct_absorption_percent": 0.0}, "structure": {"cell": {"a": 8.175}, "sites": [["Sr", "8c", 0.25, 0.25, 0.25], ["Hf", "4a", 0, 0, 0], ["Sn", "4b", 0.5, 0.5, 0.5], ["O", "24e", 0.251, 0, 0]], "relaxed_in": "r²SCAN", "starting_structure": "a calculated one from the Alexandria database"}, "ground_state": {"method": "r²SCAN", "program": "dft", "energy_above_hull_meV_per_atom": 29, "magnetic_order": "none"}, "notes_on_the_results": {"notes": ["Every transition is moved up by 0.90 eV, which makes the least direct gap 5.76 eV, as in HSE06. That is also its band gap.", "The transition across r²SCAN's least direct gap, at Γ, is forbidden or nearly so: its Kane energy 2|p|²/m is under 0.01 eV. The first transition at that point whose mean Kane energy is 1 eV or more lies 0.65 eV higher.", "Direct absorption that is under 1 per μm, but can still matter in a thick piece, begins at the least direct gap of 5.76 eV.", "Up to 13 eV, the mean ε₂, smoothed by 0.1 eV, has peaks of 8.6 at 7.8 eV, 3.7 at 10.6 eV and 3.5 at 12.0 eV.", "The onsets share the error of HSE06's gap. In our tests on crystals other than halides to which it gave 4 to 6 eV, HSE06 missed 14 measured band gaps by 0.4 eV on average, nearly always too narrow, and 28 edges of absorption by as much, either way.", "The remaining notes are on the crystal's structure and ground state.", "The crystal lies 29 meV per atom above another structure of this formula, one from Alexandria in space group P2_1/c."]}, "run_times": {"this_property": ["HSE06 single point (10 atoms, 4×4×4 k-mesh): 6 s on 16 vCPUs (AMD EPYC).", "r²SCAN single point with independent-particle optics (10 atoms, 5×5×5 k-mesh, 94 bands, k·p interpolation between the k-points): 28 s on 4 vCPUs (AMD EPYC).", "r²SCAN single point with independent-particle optics (10 atoms, 5×5×5 k-mesh, 1 k-point for the optics, 35 empty bands): 8 s on 4 vCPUs (AMD EPYC).", "Together these used 4.0 vCPU-minutes."]}}